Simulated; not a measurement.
{"material": "amorphous SiO₂/largely crystalline HfO₂ with an oxide layer of 75% P and 25% Ti", "family": "dipole layers between amorphous silica and largely crystalline hafnia", "design": {"dopant": "P", "codopant": "Ti", "share": 25}, "added_cations_1e14_per_cm2": {"P": 5.44, "Ti": 1.81}, "method": "Learned potentials made this structure. NEP89 quenched the two films, and PET-MAD relaxed them, and then, with every mass set to 25 u, melted the middle of the stack at 5000 K, held it at 3200 K for 4.5 ps, cooled it to 1400 K in 9 ps and then to 100 K, and relaxed it. r²SCAN at 500 eV (PAW, Γ point, dipole correction) then relaxed it for up to 12 steps, towards 0.12 eV/Å. Atoms tagged 0 stayed where the potentials put them, and those tagged 2 moved as one body. The undoped stacks' and crystalline oxides' values were calculated beforehand in the DFT code, with the same PAW files. A threshold shift is the vacuum step of a blank, which is the same stack with a layer of HfO₂, less this stack's. Each film's order is measured by the strongest Bragg peak of its outermost 12 cations, which is 1 in a perfect crystal. With only that many atoms, even a glass has a sizeable peak by chance. They are mostly atoms that are held during the melt, so either film can be less ordered nearer the layer. A cell counts only if a chain of bonds to oxygen joins the silica to the hafnia. By our own rule, a bond is within 1.25 times the sum of two covalent radii, or 3.1 Å for Ag, Cd, Hg, Tl, Pb, Bi and Po. This test wasn't applied to the blank's cells, or to those of the check against measurements. In trials with P alone, no chain of bonds joined the silica to the hafnia in 3 of 16 cells. The shift of such a cell is that of two separate faces with the oxide between them, and not of a bonded gate stack.", "check_against_measurements": "This method missed its check: for six elements, differences between mean shifts were 0.32 V off, where 0.25 was allowed and predicting no change gives 0.44. That supports a large change's direction, and not its size. The other quantities are unchecked. No measured shift was compared for P. Measured with Ti alone, in other stacks: about +0.25 V for 1 nm of its oxide (Maeng et al., Applied Physics Letters 96, 082905, 2010).", "limits": "There is no silicon channel, gate metal or fixed charge, and the layer was put at the interface by hand. The potentials have no explicit long-range electrostatics. PET-MAD's energies favour large dipoles more than r²SCAN's do, so it probably exaggerates differences between layers. The slab's free faces can set its gap. The melt's height is fixed by an assumed volume for each oxide, which the added thickness mostly repeats.", "zero_of_the_shifts": "The blank only adds HfO₂ to HfO₂, which should shift nothing, yet its vacuum step lies 0.26 ± 0.05 V from that of the stack with no layer, for an unknown cause. So the zero of these shifts is unsure by about that much, and those from the blank were mostly more negative than the measured ones.", "threshold_shift_of_all_cells_V": {"mean": -0.419, "standard_error": 0.09, "cells": 112, "mean_from_the_stack_with_no_layer": -0.178}, "r2SCAN": {"vacuum_step_hafnia_less_silica_eV": -1.243, "slab_gap_eV": 2.893, "highest_filled_state_shares": {"O": 0.95, "Si": 0.0, "Hf": 0.05, "P": 0.0, "Ti": 0.0}, "lowest_empty_state_shares": {"O": 0.2, "Si": 0.0, "Hf": 0.03, "P": 0.01, "Ti": 0.76}, "threshold_shift_V": 0.245, "largest_force_left_eV_per_angstrom": 0.102, "dopants": {"P": {"effective_coordination_number": 3.91, "oxygen_bond_angstrom": 1.535, "share_of_its_oxygens_on_Si": 0.09, "share_of_its_oxygens_on_Hf": 0.55}, "Ti": {"effective_coordination_number": 4.6, "oxygen_bond_angstrom": 1.878, "share_of_its_oxygens_on_Si": 0.0, "share_of_its_oxygens_on_Hf": 0.5}}, "strongest_Bragg_peak_of_the_outermost": {"Hf": 1.0, "Si": 0.55}, "fewest_bonds_to_cut_to_part_the_films": 2, "Si_O_Si_bridges": 47, "oxygens_on_one_Si": 2, "O_O_bonds": 0}, "structure_from_the_learned_potentials": {"cell_angstrom": [10.5, 10.5, 30.0], "elements": "O O Si Si Si Si O Si O O O Si O O O O O O O O Si Si Si Si O O O O O O O Si O O O O O O Si O Si O O O Si Si Si Si O O Si Si Si O O O Si O O O O O O Si Si Si O O O O O O Hf O O O Hf O Hf O O Hf Hf O Hf O O O O Hf O Hf Hf O O O O O O O O O O O O O O O O Hf O O Hf Hf O Hf O O O O Hf Hf Hf O Hf Hf Hf Hf O O O O O O Hf O O O O Hf Hf O O Hf O O P O O Ti O O P P Ti O O O O O O O P P O O O P O O O", "tags": "010000111110011101010010010000100010011011011011111011111011000100110000112111222221222122211122112221212111111212222112121212211211222112112121111111111111111111111111111", "positions_angstrom": [[1.488, 1.186, 6.983], [3.59, 1.458, 9.879], [5.208, 3.607, 6.327], [2.001, 6.512, 8.548], [0.108, 1.765, 7.678], [2.524, 10.424, 6.757], [9.799, 5.117, 11.843], [9.334, 3.899, 12.788], [3.165, 3.15, 11.713], [3.761, 0.438, 12.267], [7.723, 3.709, 12.662], [10.142, 4.735, 7.978], [2.964, 9.984, 8.276], [9.874, 9.329, 10.428], [4.607, 9.54, 10.241], [8.789, 1.016, 14.854], [0.076, 7.246, 5.184], [8.514, 8.023, 12.292], [6.92, 10.474, 6.196], [5.645, 8.807, 12.538], [5.449, 0.636, 6.53], [6.545, 5.991, 6.469], [3.856, 4.623, 11.487], [3.738, 6.014, 6.192], [5.057, 3.62, 7.944], [6.47, 3.733, 10.112], [7.717, 6.801, 5.713], [5.443, 2.107, 5.85], [2.614, 6.814, 5.36], [1.752, 9.341, 5.826], [2.226, 7.214, 9.958], [5.653, 4.68, 9.007], [9.348, 0.839, 7.169], [1.266, 7.563, 7.552], [7.295, 9.82, 10.945], [9.539, 5.99, 7.157], [3.376, 6.123, 7.777], [3.159, 8.358, 12.152], [8.951, 5.528, 10.503], [9.103, 8.836, 6.299], [4.309, 9.442, 11.835], [0.444, 2.03, 9.251], [10.342, 3.314, 7.197], [10.034, 2.623, 12.084], [6.682, 4.397, 11.606], [9.23, 7.217, 6.113], [2.95, 1.563, 11.366], [7.244, 9.07, 12.379], [4.364, 5.095, 9.986], [9.141, 4.499, 9.268], [10.446, 1.688, 10.773], [4.172, 0.146, 9.155], [2.218, 7.196, 11.57], [7.438, 5.749, 11.063], [9.562, 6.934, 10.08], [0.704, 7.59, 12.064], [9.827, 7.973, 11.305], [7.96, 9.428, 8.393], [1.368, 1.122, 11.388], [8.991, 1.064, 10.282], [6.523, 4.466, 5.901], [3.907, 4.44, 5.764], [3.986, 0.092, 6.01], [8.497, 10.047, 9.893], [1.427, 7.761, 5.935], [8.323, 10.082, 6.967], [5.263, 4.63, 12.337], [2.774, 5.726, 12.017], [5.176, 6.732, 6.002], [1.083, 5.178, 8.588], [6.45, 5.825, 8.12], [5.37, 0.556, 8.149], [7.389, 1.436, 20.668], [2.231, 0.443, 17.437], [7.512, 4.153, 22.994], [0.16, 6.795, 18.423], [9.268, 9.666, 18.835], [0.298, 4.633, 19.656], [7.512, 7.934, 24.373], [0.517, 6.687, 22.791], [4.012, 4.159, 23.003], [5.762, 5.27, 23.277], [4.01, 7.937, 24.379], [8.804, 8.297, 17.493], [5.762, 0.026, 23.285], [0.512, 4.158, 23.003], [9.262, 1.388, 24.766], [5.798, 0.308, 21.225], [2.261, 1.393, 24.773], [4.012, 2.689, 24.397], [5.762, 1.39, 24.763], [0.317, 6.536, 20.542], [7.437, 7.035, 20.756], [1.135, 3.143, 17.794], [2.262, 9.085, 24.81], [2.262, 3.838, 24.816], [4.037, 7.514, 18.476], [1.79, 8.003, 17.036], [9.258, 3.833, 24.815], [0.515, 9.412, 22.993], [4.004, 1.44, 22.81], [5.647, 7.888, 20.753], [2.26, 6.643, 24.756], [4.322, 10.398, 19.054], [7.51, 1.435, 22.808], [7.854, 3.238, 19.608], [8.545, 6.518, 15.164], [6.027, 5.407, 21.195], [2.171, 2.474, 20.508], [6.052, 4.35, 19.513], [9.137, 5.716, 21.226], [4.0, 6.688, 22.792], [2.565, 9.245, 18.575], [0.514, 7.935, 24.378], [5.764, 9.081, 24.805], [2.262, 0.031, 23.291], [7.512, 9.408, 22.987], [2.253, 7.886, 20.158], [4.116, 5.096, 19.564], [4.01, 9.412, 22.993], [0.674, 1.007, 20.696], [0.512, 2.688, 24.398], [4.039, 1.269, 20.582], [9.263, 6.638, 24.745], [9.578, 3.466, 18.524], [9.262, 5.269, 23.277], [2.262, 5.275, 23.282], [3.947, 6.848, 20.619], [7.405, 0.226, 18.962], [5.765, 3.835, 24.816], [7.316, 5.961, 18.921], [2.44, 0.068, 21.172], [5.76, 6.641, 24.744], [0.514, 1.44, 22.81], [7.512, 2.686, 24.394], [9.986, 1.737, 19.298], [9.177, 0.323, 21.154], [9.261, 9.078, 24.803], [2.197, 5.562, 17.68], [7.67, 6.842, 17.13], [9.263, 0.025, 23.286], [7.601, 9.797, 13.782], [7.51, 6.682, 22.789], [2.284, 4.157, 19.369], [5.545, 4.002, 17.461], [5.631, 6.816, 16.504], [1.198, 6.628, 17.324], [9.807, 0.084, 17.002], [3.691, 2.65, 18.513], [5.927, 10.382, 17.773], [6.991, 10.271, 16.148], [9.114, 8.111, 20.226], [7.259, 0.451, 14.783], [5.057, 7.901, 17.408], [1.99, 1.986, 16.722], [9.024, 4.985, 16.902], [9.751, 4.387, 14.395], [0.554, 1.69, 15.523], [4.495, 9.187, 16.786], [5.591, 2.633, 20.462], [2.15, 5.497, 21.1], [0.711, 9.881, 19.352], [9.574, 5.468, 15.527], [4.62, 2.818, 17.26], [0.489, 6.095, 15.894], [3.634, 2.828, 16.082], [9.018, 2.459, 16.818], [9.677, 1.288, 16.117], [6.324, 1.461, 14.311], [5.502, 1.564, 17.21], [6.358, 8.418, 18.118]]}, "structure_after_r2SCAN": {"cell_angstrom": [10.5, 10.5, 30.0], "elements": "O O Si Si Si Si O Si O O O Si O O O O O O O O Si Si Si Si O O O O O O O Si O O O O O O Si O Si O O O Si Si Si Si O O Si Si Si O O O Si O O O O O O Si Si Si O O O O O O Hf O O O Hf O Hf O O Hf Hf O Hf O O O O Hf O Hf Hf O O O O O O O O O O O O O O O O Hf O O Hf Hf O Hf O O O O Hf Hf Hf O Hf Hf Hf Hf O O O O O O Hf O O O O Hf Hf O O Hf O O P O O Ti O O P P Ti O O O O O O O P P O O O P O O O", "tags": "010000111110011101010010010000100010011011011011111011111011000100110000112111222221222122211122112221212111111212222112121212211211222112112121111111111111111111111111111", "positions_angstrom": [[1.488, 1.186, 6.983], [3.628, 1.462, 9.891], [5.208, 3.607, 6.327], [2.001, 6.512, 8.548], [0.108, 1.765, 7.678], [2.524, 10.424, 6.757], [9.8, 5.044, 11.715], [9.366, 3.814, 12.652], [3.154, 3.12, 11.725], [3.788, 0.404, 12.272], [7.756, 3.631, 12.571], [10.142, 4.735, 7.978], [2.964, 9.984, 8.276], [9.892, 9.261, 10.397], [4.587, 9.519, 10.228], [8.77, 1.003, 14.505], [0.076, 7.246, 5.184], [8.478, 7.846, 12.128], [6.92, 10.474, 6.196], [5.643, 8.71, 12.469], [5.449, 0.636, 6.53], [6.545, 5.991, 6.469], [3.866, 4.584, 11.495], [3.738, 6.014, 6.192], [5.057, 3.62, 7.944], [6.458, 3.683, 10.076], [7.717, 6.801, 5.713], [5.443, 2.107, 5.85], [2.614, 6.814, 5.36], [1.752, 9.341, 5.826], [2.245, 7.197, 9.958], [5.653, 4.68, 9.007], [9.348, 0.839, 7.169], [1.266, 7.563, 7.552], [7.295, 9.754, 10.876], [9.539, 5.99, 7.157], [3.376, 6.123, 7.777], [3.132, 8.345, 12.15], [8.914, 5.486, 10.421], [9.103, 8.836, 6.299], [4.304, 9.403, 11.822], [0.477, 2.019, 9.238], [10.342, 3.314, 7.197], [10.095, 2.547, 12.01], [6.685, 4.332, 11.565], [9.23, 7.217, 6.113], [2.978, 1.528, 11.373], [7.239, 8.913, 12.245], [4.371, 5.08, 10.0], [9.091, 4.449, 9.202], [10.499, 1.607, 10.733], [4.172, 0.146, 9.155], [2.223, 7.159, 11.57], [7.411, 5.699, 11.01], [9.573, 6.867, 9.974], [0.686, 7.496, 12.024], [9.836, 7.877, 11.22], [7.96, 9.428, 8.393], [1.413, 1.031, 11.347], [9.037, 0.998, 10.25], [6.523, 4.466, 5.901], [3.907, 4.44, 5.764], [3.986, 0.092, 6.01], [8.522, 10.001, 9.87], [1.427, 7.761, 5.935], [8.323, 10.082, 6.967], [5.281, 4.557, 12.33], [2.801, 5.702, 12.026], [5.176, 6.732, 6.002], [1.083, 5.178, 8.588], [6.45, 5.825, 8.12], [5.37, 0.556, 8.149], [7.449, 1.288, 20.244], [2.282, 0.36, 17.073], [7.586, 3.973, 22.545], [0.278, 6.769, 18.04], [9.312, 9.506, 18.444], [0.405, 4.54, 19.198], [7.587, 7.754, 23.924], [0.592, 6.508, 22.342], [4.087, 3.979, 22.554], [5.837, 5.09, 22.828], [4.085, 7.757, 23.929], [8.822, 8.129, 17.118], [5.837, -0.154, 22.836], [0.587, 3.978, 22.554], [9.336, 1.208, 24.316], [5.863, 0.16, 20.785], [2.336, 1.213, 24.324], [4.086, 2.509, 23.948], [5.837, 1.21, 24.314], [0.395, 6.401, 20.123], [7.508, 6.86, 20.323], [1.211, 3.03, 17.343], [2.337, 8.905, 24.36], [2.337, 3.658, 24.367], [4.079, 7.415, 18.046], [1.892, 7.931, 16.614], [9.333, 3.654, 24.366], [0.59, 9.232, 22.544], [4.079, 1.26, 22.361], [5.732, 7.728, 20.314], [2.335, 6.463, 24.307], [4.392, 10.28, 18.637], [7.585, 1.256, 22.359], [7.904, 3.083, 19.182], [8.582, 6.383, 14.786], [6.088, 5.23, 20.75], [2.25, 2.339, 20.059], [6.104, 4.193, 19.06], [9.215, 5.533, 20.773], [4.075, 6.508, 22.343], [2.621, 9.142, 18.189], [0.589, 7.755, 23.928], [5.839, 8.901, 24.356], [2.337, -0.149, 22.841], [7.587, 9.228, 22.537], [2.333, 7.762, 19.767], [4.193, 4.974, 19.093], [4.085, 9.232, 22.544], [0.751, 0.864, 20.253], [0.586, 2.508, 23.948], [4.105, 1.144, 20.169], [9.338, 6.458, 24.296], [9.634, 3.375, 18.15], [9.337, 5.089, 22.828], [2.336, 5.095, 22.832], [4.024, 6.702, 20.181], [7.461, 0.069, 18.569], [5.84, 3.655, 24.366], [7.351, 5.812, 18.485], [2.523, -0.089, 20.708], [5.835, 6.461, 24.294], [0.588, 1.26, 22.361], [7.587, 2.506, 23.944], [10.088, 1.662, 18.901], [9.248, 0.162, 20.696], [9.335, 8.899, 24.354], [2.26, 5.467, 17.244], [7.649, 6.728, 16.71], [9.338, -0.155, 22.837], [7.733, 9.603, 13.611], [7.585, 6.502, 22.34], [2.369, 4.029, 18.911], [5.625, 3.884, 16.985], [5.614, 6.723, 16.033], [1.29, 6.569, 16.926], [9.795, -0.017, 16.617], [3.778, 2.554, 18.062], [5.96, 10.265, 17.414], [7.074, 10.184, 15.858], [9.17, 7.957, 19.838], [7.3, 0.322, 14.479], [5.064, 7.805, 16.949], [2.055, 1.871, 16.275], [9.117, 4.951, 16.609], [9.868, 4.261, 14.198], [0.588, 1.535, 15.117], [4.522, 9.103, 16.349], [5.653, 2.488, 20.038], [2.246, 5.345, 20.66], [0.754, 9.74, 18.922], [9.647, 5.405, 15.232], [4.695, 2.7, 16.803], [0.537, 6.09, 15.52], [3.713, 2.694, 15.627], [9.111, 2.398, 16.441], [9.716, 1.196, 15.743], [6.293, 1.21, 13.912], [5.57, 1.448, 16.798], [6.376, 8.286, 17.667]]}, "notes_on_the_results": {"note": "This is one small cell. Its step scatters from cell to cell by 0.6 to 1.2 V, depending on the layer, so only the mean of many is a prediction. A state's shares are as the DFT code divides it among the atoms, and another division would give other shares. In 32 of the 112 cells in the mean, cutting 3 bonds or fewer would part the two films. The other 80 have a mean shift of −0.44 ± 0.11 V."}, "run_times": ["melt and quench of 2 cells with the learned potential PET-MAD, 64 runs (171 atoms): 2,286 to 6,537 s each on 4 vCPUs (AMD EPYC, Intel Xeon).", "r²SCAN relaxation, 127 runs (171 atoms): 95 to 1,172 s each on 16 vCPUs (AMD EPYC, Intel Xeon).", "HSE06 single point, 3 runs (171 atoms): 509 to 821 s each on 16 vCPUs (AMD EPYC, Intel Xeon)."]}